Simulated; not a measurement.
{"formula": "Cd2Sn2SbP3", "space_group": "C2", "property": "surface energy and band edges", "of": {"face": "(1 0 0)", "terminations": ["Sn, with Cd at 0.08 Å beneath it as cut", "SbP, with Sn at 1.53 Å beneath it as cut"]}, "method": {"name": "r²SCAN+rVV10 on a slab", "program": "dft"}, "notes": ["The cut breaks 2.7 Cd–P (2.56 Å), 2.7 Cd–Sb (2.78 Å), 2.7 Sn–P (2.52 Å) and 2.7 Sn–Sb (2.77 Å) bonds per nm², for the two new faces together.", "The slab's two sides differ, so its energy and stress are their means, and any pair of numbers is in the order of the terminations.", "The slab is bare and stoichiometric. A learned potential (PET-OMat) chose its cut.", "The values leave out spin–orbit coupling."], "caution": "Some of these results are doubtful; see the notes after them.", "values": {"mean_surface_energy_J_per_m2": null, "ionisation_energy_eV": null, "electron_affinity_eV": null}, "structure": {"cell": {"a": 13.273, "b": 6.029, "c": 6.097, "beta": 116.65}, "sites": [["Cd", "4c", 0.1358, 0, 0.8632], ["Sn", "4c", 0.1286, 0.5332, 0.3909], ["Sb", "2a", 0, 0.2603, 0], ["P", "2b", 0, 0.7672, 0.5], ["P", "4c", 0.2505, 0.2739, 0.7393]], "relaxed_in": "r²SCAN+rVV10", "starting_structure": "a calculated one from the Open Quantum Materials Database", "slab": {"atoms": 32, "thickness_A": 23.7, "surface_cell": {"a": 6.03, "b": 6.1, "gamma": 90.0}}}, "ground_state": {"method": "r²SCAN+rVV10", "program": "dft", "energy_above_hull_meV_per_atom": 25, "magnetic_order": "none"}, "notes_on_the_results": {"notes": ["As cut, the slab has an electric field inside, from a polar cut or from charge that passes between its sides, and it wasn't relaxed. Another termination of this face needn't have one. Such a field tilts a slab's levels, and makes its energy depend on its thickness. So its figures are unreliable, and none is given as a value.", "The remaining notes are on the crystal's structure and ground state.", "In r²SCAN+rVV10, a gap as narrow as this crystal's is often half the real one, or less."], "on_the_method": {"known_error": "None applies, since it gives no value."}}, "run_times": {"this_property": ["The learned potential PET-OMat, first guess at the structure, which DFT may not use (8 atoms): 8 s on 4 vCPUs (Intel Xeon).", "The learned potential PET-OMat, screening and relaxations of candidate slabs, 3 runs (at most 128 atoms): from 57 s (1 face) to 4.2 min (15 faces) on 16 vCPUs, summing to 6.4 min.", "r²SCAN+rVV10 single point, 30 runs: from 18 s (16 atoms, 105 k-points) to 6.1 min (64 atoms, 45 k-points, cell with vacuum) on 16 vCPUs (AMD EPYC), summing to 43 min.", "r²SCAN+rVV10 single point, 8 runs: from 14 s (8 atoms, 140 k-points) to 5.7 min (48 atoms, 15 k-points, cell with vacuum) on 4 vCPUs, summing to 11 min.", "r²SCAN+rVV10 single point (48 atoms, 12 k-points, cell with vacuum): 5 s on one H100 GPU.", "r²SCAN+rVV10 relaxation in a fixed cell, 9 runs (8 k-points, cell with vacuum): from 82 s (48 atoms, 6 steps) to 3.5 min (64 atoms, 8 steps) on 16 vCPUs (AMD EPYC), summing to 19 min.", "r²SCAN+rVV10 relaxation in a fixed cell (48 atoms, 8 k-points, cell with vacuum, 12 steps): 8 s on one H100 GPU.", "r²SCAN+rVV10 single point with band energies, 5 runs (64 atoms, cell with vacuum): from 2.8 min (12 k-points, bands at 17 k-points) to 3.3 min (15 k-points, bands at 17 k-points) on 16 vCPUs (AMD EPYC), summing to 15 min.", "r²SCAN+rVV10 single point with band energies, 2 runs (8 atoms, bands at 1 k-point): 14 s (75 k-points) and 18 s (5×5×5 k-mesh) on 4 vCPUs (AMD EPYC).", "HSE06 single point with band energies (8 atoms, 75 k-points, bands at 1 k-point): 27 s on 16 vCPUs (AMD EPYC).", "HSE06 single point, 3 runs (48 atoms, 6 k-points, cell with vacuum): 63 to 70 min each on 16 vCPUs (AMD EPYC), summing to 3.4 h.", "HSE06 single point, 2 runs (48 atoms, 6 k-points, cell with vacuum): 34 to 36 min each on 32 vCPUs (AMD EPYC).", "Together these used 114 vCPU-hours and 13 s of an H100.", "These runs were for 8 cuts of its faces together."]}}